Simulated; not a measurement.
{"series": "Ions by the loss of NH2 from Ti(NH2)3X, in the gas", "what_changes": "the ligand X", "about": "These values are gathered from the members' own records, and the series may have further members that aren't given here. A pair of members is compared in the methods that have both. The methods disagree on it if two put it in opposite orders, each by more than any stated margin, and it's otherwise too close to tell if one is within that margin. Signs are counted likewise. A percentage is null where the mean size is within the margin. Agreement between methods doesn't show that they're right.", "quantities": [{"quantity": "the threshold at 0 K of dissociative attachment, with the electron on what is lost, in eV", "methods_and_checks": ["A threshold is the least energy that an electron has to bring for the parts at rest, with no barrier or resonance calculated, and a negative one means that the step gives out energy. Single points in PySCF, in a triple-zeta basis with diffuse functions (quadruple zeta for CCSD(T)), on ωB97X-D3(BJ) structures, with a shared spin–orbit shift and, unless the value is vertical, zero-point energy. A member may never have been made. Each ion has the lowest form that any start reached. Other isomers weren't searched for, and may lie lower. Thresholds of attachment aren't checked against measurements."], "members": [{"member": "e⁻ + TiCp(NH2)3 → TiCp(NH2)2 + NH2⁻ (X = Cp)", "ωB97M-V": 2.34, "PBE0-D3(BJ)": 2.51, "r²SCAN-D4": 2.71, "B2GP-PLYP-D3(BJ)": 2.67}, {"member": "e⁻ + TiCl(NH2)3 → TiCl(NH2)2 + NH2⁻ (X = Cl)", "ωB97M-V": 2.75, "PBE0-D3(BJ)": 2.91, "r²SCAN-D4": 3.08, "B2GP-PLYP-D3(BJ)": 3.01, "CCSD(T)": 3.01}, {"member": "e⁻ + Ti(NH2)4 → Ti(NH2)3 + NH2⁻ (X = NH2, amido)", "ωB97M-V": 2.85, "PBE0-D3(BJ)": 2.98, "r²SCAN-D4": 3.12, "B2GP-PLYP-D3(BJ)": 3.08, "CCSD(T)": 3.07}, {"member": "e⁻ + Ti(NH2)3(NMe2) → Ti(NH2)2(NMe2) + NH2⁻ (X = NMe2, dimethylamido)", "ωB97M-V": 2.91, "PBE0-D3(BJ)": 3.03, "r²SCAN-D4": 3.15, "B2GP-PLYP-D3(BJ)": 3.16, "CCSD(T)": 3.14}], "agreement": {"margin": 0.05, "all methods": {"on_each_member's_sign": {"agree": 4, "disagree": 0}, "on_each_pair's_order": {"agree": 4, "disagree": 0, "too_close_to_tell": 2}}, "PBE0-D3(BJ) against ωB97M-V": {"on_each_member's_sign": {"agree": 4, "disagree": 0}, "on_each_pair's_order": {"agree": 5, "disagree": 0, "too_close_to_tell": 1}, "mean_difference": 0.145, "mean_absolute_difference_as_percent_of_the_mean_size": 5.3, "mean_absolute_difference_in_changes_between_members_as_percent_of_their_mean_size": 9.9}, "r²SCAN-D4 against ωB97M-V": {"on_each_member's_sign": {"agree": 4, "disagree": 0}, "on_each_pair's_order": {"agree": 4, "disagree": 0, "too_close_to_tell": 2}, "mean_difference": 0.302, "mean_absolute_difference_as_percent_of_the_mean_size": 11.2, "mean_absolute_difference_in_changes_between_members_as_percent_of_their_mean_size": 24.9}, "B2GP-PLYP-D3(BJ) against ωB97M-V": {"on_each_member's_sign": {"agree": 4, "disagree": 0}, "on_each_pair's_order": {"agree": 6, "disagree": 0}, "mean_difference": 0.267, "mean_absolute_difference_as_percent_of_the_mean_size": 9.9, "mean_absolute_difference_in_changes_between_members_as_percent_of_their_mean_size": 17.1}, "CCSD(T) against ωB97M-V": {"on_each_member's_sign": {"agree": 3, "disagree": 0}, "on_each_pair's_order": {"agree": 3, "disagree": 0}, "mean_difference": 0.237, "mean_absolute_difference_as_percent_of_the_mean_size": 8.3, "mean_absolute_difference_in_changes_between_members_as_percent_of_their_mean_size": 25.0}}}, {"quantity": "the threshold at 0 K of dissociative ionisation, in eV", "methods_and_checks": ["A threshold is the least energy that an electron has to bring for the parts at rest, with no barrier or resonance calculated, and a negative one means that the step gives out energy. Single points in PySCF, in a triple-zeta basis with diffuse functions (quadruple zeta for CCSD(T)), on ωB97X-D3(BJ) structures, with a shared spin–orbit shift and, unless the value is vertical, zero-point energy. A member may never have been made. Each ion has the lowest form that any start reached. Other isomers weren't searched for, and may lie lower. The check that follows covers only the members that are marked as within it. On 16 measured thresholds of dissociative ionisation (of halomethanes, three hydrides and three carbonyls), ωB97M-V is off by a mean of 0.25 eV (2.1%), which passes the limit of 3% that was set beforehand, as do its trends."], "members": [{"member": "e⁻ + TiCp(NH2)3 → TiCp(NH2)2⁺ + NH2 + 2 e⁻ (X = Cp)", "ωB97M-V": 9.37, "PBE0-D3(BJ)": 9.28, "r²SCAN-D4": 9.31, "B2GP-PLYP-D3(BJ)": 9.36}, {"member": "e⁻ + TiCl(NH2)3 → TiCl(NH2)2⁺ + NH2 + 2 e⁻ (X = Cl)", "ωB97M-V": 10.79, "PBE0-D3(BJ)": 10.68, "r²SCAN-D4": 10.62, "B2GP-PLYP-D3(BJ)": 10.74, "CCSD(T)": 10.91}, {"member": "e⁻ + Ti(NH2)4 → Ti(NH2)3⁺ + NH2 + 2 e⁻ (X = NH2, amido)", "ωB97M-V": 10.01, "PBE0-D3(BJ)": 9.89, "r²SCAN-D4": 9.84, "B2GP-PLYP-D3(BJ)": 9.99, "CCSD(T)": 10.18}, {"member": "e⁻ + Ti(NH2)3(NMe2) → Ti(NH2)2(NMe2)⁺ + NH2 + 2 e⁻ (X = NMe2, dimethylamido)", "ωB97M-V": 9.74, "PBE0-D3(BJ)": 9.6, "r²SCAN-D4": 9.56, "B2GP-PLYP-D3(BJ)": 9.67, "CCSD(T)": 9.88}], "agreement": {"margin": 0.05, "all methods": {"on_each_member's_sign": {"agree": 4, "disagree": 0}, "on_each_pair's_order": {"agree": 6, "disagree": 0}}, "PBE0-D3(BJ) against ωB97M-V": {"on_each_member's_sign": {"agree": 4, "disagree": 0}, "on_each_pair's_order": {"agree": 6, "disagree": 0}, "mean_difference": -0.115, "mean_absolute_difference_as_percent_of_the_mean_size": 1.2, "mean_absolute_difference_in_changes_between_members_as_percent_of_their_mean_size": 3.5}, "r²SCAN-D4 against ωB97M-V": {"on_each_member's_sign": {"agree": 4, "disagree": 0}, "on_each_pair's_order": {"agree": 6, "disagree": 0}, "mean_difference": -0.145, "mean_absolute_difference_as_percent_of_the_mean_size": 1.5, "mean_absolute_difference_in_changes_between_members_as_percent_of_their_mean_size": 7.9}, "B2GP-PLYP-D3(BJ) against ωB97M-V": {"on_each_member's_sign": {"agree": 4, "disagree": 0}, "on_each_pair's_order": {"agree": 6, "disagree": 0}, "mean_difference": -0.0375, "mean_absolute_difference_as_percent_of_the_mean_size": 0.4, "mean_absolute_difference_in_changes_between_members_as_percent_of_their_mean_size": 4.6}, "CCSD(T) against ωB97M-V": {"on_each_member's_sign": {"agree": 3, "disagree": 0}, "on_each_pair's_order": {"agree": 3, "disagree": 0}, "mean_difference": 0.143, "mean_absolute_difference_as_percent_of_the_mean_size": 1.4, "mean_absolute_difference_in_changes_between_members_as_percent_of_their_mean_size": 4.8}}}, {"quantity": "the threshold at 0 K of dissociative attachment, with the electron on what remains, in eV", "methods_and_checks": ["A threshold is the least energy that an electron has to bring for the parts at rest, with no barrier or resonance calculated, and a negative one means that the step gives out energy. Single points in PySCF, in a triple-zeta basis with diffuse functions (quadruple zeta for CCSD(T)), on ωB97X-D3(BJ) structures, with a shared spin–orbit shift and, unless the value is vertical, zero-point energy. A member may never have been made. Each ion has the lowest form that any start reached. Other isomers weren't searched for, and may lie lower. Thresholds of attachment aren't checked against measurements."], "members": [{"member": "e⁻ + TiCp(NH2)3 → TiCp(NH2)2⁻ + NH2 (X = Cp)", "ωB97M-V": 3.0, "PBE0-D3(BJ)": 3.08, "r²SCAN-D4": 3.24, "B2GP-PLYP-D3(BJ)": 3.43}, {"member": "e⁻ + TiCl(NH2)3 → TiCl(NH2)2⁻ + NH2 (X = Cl)", "note": "ωB97M-V is 0.40 eV from CCSD(T) for this value, so the main value is unsure. CCSD(T) is unsure, since its triples move it by 0.67 eV for this value. Its own record has more doubts.", "ωB97M-V": 2.85, "PBE0-D3(BJ)": 2.93, "r²SCAN-D4": 3.21, "B2GP-PLYP-D3(BJ)": 3.18, "CCSD(T)": 3.25}, {"member": "e⁻ + Ti(NH2)4 → Ti(NH2)3⁻ + NH2 (X = NH2, amido)", "note": "The methods disagree on the spin of Ti(NH2)3⁻: the triplet is lower in PBE0-D3(BJ) and B2GP-PLYP-D3(BJ), by up to 0.10 eV. The relaxed Ti(NH2)3⁻ is taken as the singlet in every method. In ωB97M-V, Ti(NH2)3⁻ is a mixture of spins (⟨S²⟩ is 0.34, against 0.00 for a pure singlet), and no energy is corrected for that.", "ωB97M-V": 3.66, "PBE0-D3(BJ)": 3.73, "r²SCAN-D4": 3.8, "B2GP-PLYP-D3(BJ)": 3.95, "CCSD(T)": 3.86}, {"member": "e⁻ + Ti(NH2)3(NMe2) → Ti(NH2)2(NMe2)⁻ + NH2 (X = NMe2, dimethylamido)", "note": "The methods disagree on the spin of Ti(NH2)2(NMe2)⁻: the triplet is lower in PBE0-D3(BJ) and B2GP-PLYP-D3(BJ), by up to 0.10 eV. The relaxed Ti(NH2)2(NMe2)⁻ is taken as the singlet in every method. In ωB97M-V, Ti(NH2)2(NMe2)⁻ is a mixture of spins (⟨S²⟩ is 0.36, against 0.00 for a pure singlet), and no energy is corrected for that.", "ωB97M-V": 3.65, "PBE0-D3(BJ)": 3.73, "r²SCAN-D4": 3.79, "B2GP-PLYP-D3(BJ)": 4.01, "CCSD(T)": 3.91}], "agreement": {"margin": 0.05, "all methods": {"on_each_member's_sign": {"agree": 4, "disagree": 0}, "on_each_pair's_order": {"agree": 4, "disagree": 0, "too_close_to_tell": 2}}, "PBE0-D3(BJ) against ωB97M-V": {"on_each_member's_sign": {"agree": 4, "disagree": 0}, "on_each_pair's_order": {"agree": 5, "disagree": 0, "too_close_to_tell": 1}, "mean_difference": 0.0775, "mean_absolute_difference_as_percent_of_the_mean_size": 2.4, "mean_absolute_difference_in_changes_between_members_as_percent_of_their_mean_size": 1.0}, "r²SCAN-D4 against ωB97M-V": {"on_each_member's_sign": {"agree": 4, "disagree": 0}, "on_each_pair's_order": {"agree": 4, "disagree": 0, "too_close_to_tell": 2}, "mean_difference": 0.22, "mean_absolute_difference_as_percent_of_the_mean_size": 6.7, "mean_absolute_difference_in_changes_between_members_as_percent_of_their_mean_size": 24.7}, "B2GP-PLYP-D3(BJ) against ωB97M-V": {"on_each_member's_sign": {"agree": 4, "disagree": 0}, "on_each_pair's_order": {"agree": 5, "disagree": 0, "too_close_to_tell": 1}, "mean_difference": 0.353, "mean_absolute_difference_as_percent_of_the_mean_size": 10.7, "mean_absolute_difference_in_changes_between_members_as_percent_of_their_mean_size": 14.6}, "CCSD(T) against ωB97M-V": {"on_each_member's_sign": {"agree": 3, "disagree": 0}, "on_each_pair's_order": {"agree": 2, "disagree": 0, "too_close_to_tell": 1}, "mean_difference": 0.287, "mean_absolute_difference_as_percent_of_the_mean_size": 8.5, "mean_absolute_difference_in_changes_between_members_as_percent_of_their_mean_size": 24.7}}}]}